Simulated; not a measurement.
{"formula": "NiRu3Sb8", "space_group": "P2/m", "property": "Mössbauer parameters", "of": {"nucleus": "99Ru"}, "method": {"name": "r²SCAN", "program": "dft", "known_error": "In our tests its isomer shifts missed 11 measured ones by 0.06 mm/s on average, of a range of 1.9."}, "notes": ["The parameters are for atoms at rest. Velocities are for the γ ray of 89.4 keV. The coupling is eQVzz, for the excited level's tabulated quadrupole moment Q of +231 mb (Stone, IAEA, INDC(NDS)-0833, 2021). A site's number counts its element's sites in the structure's order.", "The hyperfine field rests on the calculated magnetic order, leaves out its orbital and dipolar parts, which can be as large, and isn't given as a value. In our tests on two oxides, with parallel spins, it was 0.9 and 2.9 times the measured one.", "The isomer shift is against Ru metal, from the density at the nucleus by a straight line that is fitted to the measured shifts of 11 sites. Four of those are complex ions, which we calculated in salts of our own choice. We haven't compared this nucleus's calculated couplings with measured ones.", "Spin–orbit coupling is left out, which can move the gradients at and beside Sb. In our tests it moved some heavy elements' by next to nothing, and Bi's in Bi₂Se₃ by over half.", "The gradients are those of the magnetic state, whose order, uneven filling of the orbitals or slight distortion can give a site a gradient or an asymmetry that the structure's symmetry forbids."], "caution": "The crystal's structure or ground state is in some doubt; see the notes after the results.", "structure": {"cell": {"a": 5.875, "b": 3.302, "c": 13.268, "beta": 90.06}, "sites": [["Ni", "1a", 0, 0, 0], ["Ru", "1c", 0, 0, 0.5], ["Ru", "2n", 0.4975, 0.5, 0.2458], ["Sb", "2m", 0.1837, 0, 0.8218], ["Sb", "2m", 0.1875, 0, 0.3199], ["Sb", "2n", 0.3049, 0.5, 0.0674], ["Sb", "2n", 0.3158, 0.5, 0.5719]], "relaxed_in": "r²SCAN", "starting_structure": "a calculated one, made by putting other elements into a structure from the Materials Project or the Crystallography Open Database and relaxing it with the learned potential PET-OMat"}, "values": {"sites": {"Ru1": {"isomer_shift_mm_per_s": -0.55, "quadrupole_coupling_mm_per_s": 1.19, "Vzz_1e21_V_per_m2": 15.3, "asymmetry": 0.62, "Vzz_axis": "along b", "contact_hyperfine_field_T": null}, "Ru2": {"isomer_shift_mm_per_s": -0.57, "quadrupole_coupling_mm_per_s": 0.87, "Vzz_1e21_V_per_m2": 11.2, "asymmetry": 0.75, "Vzz_axis": "along b", "contact_hyperfine_field_T": null}}, "mean_isomer_shift_mm_per_s": -0.56}, "ground_state": {"method": "r²SCAN", "program": "dft", "energy_above_hull_meV_per_atom": 25, "magnetic_order": "ferromagnetic", "kind_of_order_is_decided_in_this_method": false}, "notes_on_the_results": {"notes": ["At Ru1 the calculation gives a contact hyperfine field of −2.3 T, counted as positive along the crystal's net spin moment.", "At Ru2 the calculation gives a contact hyperfine field of −5.4 T, counted as positive along the crystal's net spin moment.", "By Löwdin's projections, Ru1's d orbitals hold 7.58 electrons, and dxy + dx²−y² − (dxz + dyz)/2 − dz² is +0.21, with z along the axis of Vzz; Ru2's d orbitals hold 7.59 electrons, and dxy + dx²−y² − (dxz + dyz)/2 − dz² is +0.12, with z along the axis of Vzz. These counts move charge from anions to cations, so they compare only between sites with like neighbours, and to about 0.03 electron. A positive imbalance makes Vzz more positive, but uneven p orbitals, which aren't counted, often outweigh it.", "The remaining notes are on the crystal's structure and ground state.", "The magnetic order is undecided, since the lowest states are too close to rank with confidence. DFT often gives a metal weak moments that the real one lacks, so this one's may not be real."]}, "run_times": {"this_property": ["r²SCAN single point with electric field gradients, 2 runs (12 atoms, spin-polarised): 80 s (360 k-points) and 2.0 min (720 k-points) on 16 vCPUs (AMD EPYC).", "r²SCAN single point (12 atoms, 384 k-points, spin-polarised): 76 s on 16 vCPUs (AMD EPYC).", "Together these used 73 vCPU-minutes."]}}